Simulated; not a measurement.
{"material": "amorphous As₄₁Ge₂₄Te₂₇Se₈", "nominal_atomic_percent": {"As": 41.0, "Ge": 24.0, "Se": 8.0, "Te": 27.0}, "how_its_cells_were_made": "A learned potential (a NEP) cooled 6 melts of about 100 atoms (starting temperature 1200 K) at 0.7 K/ps, under 0.3 GPa, and another, PET-MAD, annealed them. VASP, in r²SCAN+rVV10 without spin, then relaxed each glass's atoms and volume at 0 K. The melts were cooled under a load, which was chosen to bring six trial glasses near their measured densities. So fast a quench leaves more disorder than a real glass has, and the composition may really crystallise or unmix.", "cell": "Number 1 of 6. One cell's values scatter about the glass's.", "atoms_in_the_cell": {"As": 40, "Ge": 23, "Se": 8, "Te": 26}, "structure": {"method": "A learned potential's quench, last relaxed in r²SCAN+rVV10 by our DFT code.", "cubic_cell_side_angstrom": 14.09, "positions_angstrom": {"As": [[11.77, 8.4, 4.34], [5.12, 9.71, 12.9], [3.64, 4.94, 2.27], [6.56, 8.62, 11.15], [6.75, 10.51, 9.5], [11.79, 4.8, 12.22], [4.91, 3.71, 9.0], [11.6, 5.61, 8.05], [3.8, 2.56, 2.97], [2.49, 6.58, 12.76], [3.35, 11.0, 7.27], [6.76, 11.47, 3.61], [1.85, 9.05, 7.64], [8.39, 5.68, 10.28], [9.88, 6.77, 4.81], [10.05, 7.33, 7.21], [7.46, 12.47, 10.79], [2.95, 0.53, 7.47], [4.29, 2.86, 12.8], [3.59, 11.31, 11.77], [13.29, 7.4, 7.97], [6.47, 7.9, 3.2], [0.35, 6.7, 13.99], [13.52, 7.01, 5.56], [8.6, 10.83, 12.27], [3.12, 3.42, 10.67], [6.63, 12.81, 1.53], [10.84, 2.5, 9.06], [4.06, 7.85, 0.19], [1.37, 5.24, 3.18], [8.09, 8.5, 4.98], [4.93, 9.81, 3.78], [1.49, 8.38, 5.28], [2.22, 1.11, 10.9], [11.8, 9.37, 0.84], [6.14, 4.42, 12.23], [0.82, 7.48, 2.2], [1.6, 2.21, 3.98], [10.78, 2.8, 1.38], [12.39, 7.27, 2.22]], "Ge": [[13.86, 11.69, 4.85], [1.75, 0.13, 5.31], [8.98, 13.93, 6.63], [13.87, 9.03, 13.68], [7.06, 10.81, 0.12], [7.82, 3.35, 13.72], [8.87, 1.78, 2.67], [8.59, 3.52, 9.0], [12.38, 11.73, 10.82], [11.87, 9.5, 7.33], [4.32, 10.46, 9.53], [9.09, 1.98, 5.26], [0.36, 2.32, 11.95], [5.17, 3.2, 5.03], [3.64, 2.86, 7.02], [2.91, 4.46, 14.07], [0.56, 12.76, 13.68], [11.3, 8.37, 11.17], [2.43, 6.09, 5.28], [0.98, 0.98, 1.95], [10.91, 2.58, 11.53], [9.24, 10.44, 3.74], [10.81, 6.09, 10.33]], "Se": [[10.37, 8.2, 13.36], [13.55, 9.29, 11.29], [2.2, 12.11, 4.35], [7.94, 9.05, 1.45], [9.03, 1.57, 12.66], [13.5, 14.01, 5.68], [6.81, 2.37, 1.57], [12.57, 0.9, 12.03]], "Te": [[13.97, 4.57, 10.73], [5.86, 13.75, 4.67], [7.65, 3.85, 6.53], [9.19, 13.37, 1.92], [0.69, 0.8, 8.77], [11.45, 2.98, 5.7], [13.04, 13.53, 1.74], [5.43, 9.63, 6.36], [10.41, 10.23, 9.53], [6.65, 2.01, 9.99], [5.23, 13.3, 11.93], [1.66, 4.6, 7.3], [6.22, 6.37, 14.06], [12.36, 3.73, 3.19], [1.52, 10.52, 0.7], [0.1, 11.01, 7.68], [10.37, 14.06, 8.86], [10.2, 11.68, 6.03], [5.03, 5.91, 5.32], [9.51, 5.01, 0.67], [4.4, 7.83, 9.84], [2.87, 13.9, 0.66], [6.43, 13.86, 7.35], [7.61, 6.99, 8.13], [0.51, 3.22, 0.34], [10.74, 12.17, 12.95]]}}, "density": {"method": "The volume that VASP's r²SCAN+rVV10 gave after the learned potential's quench.", "known_error": "It was about 4% under the measured density in 32 chalcogenide glasses and films.", "g_per_cm3": 5.12}, "thermal_conductivity": {"method": "Calculated by the harmonic theory of Allen and Feldman, in r²SCAN+rVV10 without spin, by our plane-wave PAW DFT code. That relaxed the cell's atoms again at its volume, to 0.003 eV/Å, and found its force constants by perturbation theory, at 300 eV and Γ. They were interpolated to 4×4×4 wavevectors, with the long-ranged forces of the Born charges. A mode's diffusivity sums its couplings to the others by the heat flux, and we gave that sum's delta function a Gaussian's standard deviation of 0.4 meV, which is four spacings of the lower half of the modes. The modes have Bose–Einstein statistics, and the structure is frozen at every temperature. Anharmonicity, the long free paths of sound waves, any electrons' heat and a film's interfaces are left out.", "known_error": "It usually reads low, and it failed its check on changes. For about 35 chalcogenide glasses and films at room temperature, it gave a median of about 0.75 of the measured value, and 0.6 to 1.15 for eight in ten. Most bulk selenides read about 0.7, as did Ge₂Sb₂Te₅, the best-measured film, while one laboratory's films and two Te-rich glasses mostly read high. It followed the changes among bulk Ge–Ga–Se glasses, but among like tellurides it did worse than assuming none. Other temperatures are unchecked, and many such glasses soften or crystallise below 600 K.", "at_300_k_w_per_m_k": 0.159, "along_x_y_and_z_at_300_k_w_per_m_k": [0.153, 0.138, 0.187], "by_temperature_w_per_m_k": {"100 K": 0.145, "150 K": 0.153, "200 K": 0.157, "250 K": 0.158, "300 K": 0.159, "400 K": 0.16, "500 K": 0.161, "600 K": 0.161}}, "dielectric_response": {"method": "Perturbation theory in r²SCAN+rVV10 by our DFT code, on one shifted k-point, with the ions' part from the harmonic modes at Γ. One soft mode can dominate that part in a cell.", "known_error": "These weren't checked against measurements, and defect levels in a quenched cell's gap can inflate them. In 99 chalcogenide cells the electronic constant was a median 6% above that of a method in VASP, and the static one 9%. In this cell, the program warned that the k-points may be too few for this response.", "electronic_dielectric_constant": 15.5, "static_dielectric_constant": 22.7, "mean_born_charges_e": {"As": 0.02, "Ge": 1.89, "Se": -2.02, "Te": -1.09}}, "run_times": ["r²SCAN+rVV10 relaxation, perturbation theory with a field and Allen–Feldman sums in our DFT code (97 atoms): 910 s on 16 vCPUs (AMD EPYC)."]}